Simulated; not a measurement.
{"material": "amorphous Hf₀.₉Be₀.₁O₁.₉ on 4H-SiC", "family": "amorphous insulators on GaN and silicon carbide", "design": {"channel": "4H-SiC", "host": "Hf", "guest": "Be", "share": 0.1, "nitrogen": 0}, "what": "one periodic stack of partly crystallised Hf₀.₉Be₀.₁O₁.₉ and 4H-SiC(0001), with two interfaces", "formula": "Be3Hf29C120H24O73Si120", "method": "Quenched from the melt with the learned potential PET-MAD, and partly relaxed in r²SCAN with the channel's inner planes held. The barriers use this stack's line-up, HSE06 edges for the channel, and dielectric-dependent PBE0 edges for the vibrating glass. The channel is two mirrored halves, whose backs are capped with hydrogen and face each other across a gap.", "check_against_measurements": {"summary": "Barriers for holes were compared with 18 photoemission values from three groups, mostly of simple oxides on GaN. A change of insulator within one group's values was 0.63 eV off, against 1.03 eV for predicting no change, but among the metal oxides alone it was hardly better than predicting no change. Barriers for electrons failed the same check (1.6 eV off, no better than no change), and oxynitrides, the interface's own dipole and the other properties are unchecked.", "properties": {"barrier for holes": {"bar": "missed, with an error in a change of 0.63 eV, where 0.5 was allowed and predicting no change gives 1.03", "least_change_taken_as_resolved": "0.65 eV"}}, "failed": {"barrier for electrons": "an error in a change of 1.63 eV, against a bar of 0.50 and 1.60 for predicting no change"}}, "known_limit": "Against 12 measured cases on GaN and SiC, ten of this method's conduction edges were within about 0.8 eV, as often high as low. MgO's was about 3 eV too low, and that of an oxide of Al and Ti 1.5 eV too high. So a change in the barrier for electrons between insulators was no better than predicting none.", "caveats": ["By our own rule, a cell is partly crystallised if its cations' strongest Bragg peak is over half a perfect crystal's. Glassy ones have 0.15 to 0.4 of it, and some lie between.", "The hybrid's gaps of these glasses can miss those of real films by about 2 eV either way. Silica's is 9.9 eV against a measured 8.9 (Afanas'ev and Stesmans, 2000), and MgO's barriers on GaN are 2.3 eV for holes and 0.1 for electrons, against a measured 1.2 and 2.8 (Supardan and colleagues, 2019)."], "against_photoemission": "This very pair wasn't compared. In the check's HfO₂ on 4H-SiC, the insulator's conduction edge over the channel's valence edge is 0.23 eV above one group's measured value, and the barrier for holes is 0.57 eV above one group's measured value. This design may miss by another amount.", "quench_ps": 13.8, "partly_crystallised": true, "strongest_bragg_peak_of_the_cations": 0.553, "barriers_ev": {"electrons": 0.943, "holes": 2.009}, "r2scan_gap_at_one_k_point_ev": 2.895, "largest_force_left_ev_angstrom": 0.091, "structure_from_learned_potential": {"lattice_angstrom": [[9.228, 5.328, 0.0], [-9.228, 5.328, 0.0], [0.0, 0.0, 43.594]], "sites_fractional": [["Si", 0.9977, 0.504, 0.6294], ["Si", 0.165, 0.8409, 0.6304], ["Si", 0.0008, 0.0033, 0.6261], ["Si", 0.1642, 0.3364, 0.6287], ["Si", 0.3346, 0.671, 0.6301], ["Si", 0.335, 0.1725, 0.6294], ["Si", 0.4956, 0.5048, 0.629], ["Si", 0.6678, 0.8402, 0.6292], ["Si", 0.4999, 0.0023, 0.6299], ["Si", 0.6666, 0.3403, 0.6277], ["Si", 0.8332, 0.6724, 0.6281], ["Si", 0.8339, 0.1679, 0.6294], ["C", 0.1678, 0.6721, 0.6163], ["C", 0.3349, 0.0044, 0.6154], ["C", 0.1681, 0.1714, 0.6142], ["C", 0.3306, 0.5041, 0.6143], ["C", 0.4996, 0.8365, 0.615], ["C", 0.5002, 0.3395, 0.6142], ["C", 0.6644, 0.6713, 0.6151], ["C", 0.8333, 0.0036, 0.6138], ["C", 0.6669, 0.1704, 0.6154], ["C", 0.8326, 0.5043, 0.6137], ["C", 0.9997, 0.8364, 0.6131], ["C", 0.9975, 0.3356, 0.6148], ["Si", 0.1671, 0.6678, 0.5719], ["Si", 0.3336, 0.0006, 0.5716], ["Si", 0.1674, 0.1677, 0.5709], ["Si", 0.3328, 0.5009, 0.5711], ["Si", 0.4995, 0.8335, 0.5713], ["Si", 0.5, 0.3345, 0.5709], ["Si", 0.6661, 0.6674, 0.5713], ["Si", 0.833, 0.0005, 0.5706], ["Si", 0.6666, 0.1672, 0.5713], ["Si", 0.8332, 0.5006, 0.5707], ["Si", 0.0002, 0.8335, 0.5705], ["Si", 0.9993, 0.3335, 0.5712], ["C", 0.1667, 0.5, 0.5565], ["C", 0.3333, 0.8333, 0.5565], ["C", 0.1667, 1.0, 0.5565], ["C", 0.3333, 0.3333, 0.5565], ["C", 0.5, 0.6667, 0.5565], ["C", 0.5, 0.1667, 0.5565], ["C", 0.6667, 0.5, 0.5565], ["C", 0.8333, 0.8333, 0.5565], ["C", 0.6667, 1.0, 0.5565], ["C", 0.8333, 0.3333, 0.5565], ["C", 0.0, 0.6667, 0.5565], ["C", 0.0, 0.1667, 0.5565], ["Si", 0.1667, 0.5, 0.5131], ["Si", 0.3333, 0.8333, 0.5131], ["Si", 0.1667, 1.0, 0.5131], ["Si", 0.3333, 0.3333, 0.5131], ["Si", 0.5, 0.6667, 0.5131], ["Si", 0.5, 0.1667, 0.5131], ["Si", 0.6667, 0.5, 0.5131], ["Si", 0.8333, 0.8333, 0.5131], ["Si", 0.6667, 1.0, 0.5131], ["Si", 0.8333, 0.3333, 0.5131], ["Si", 0.0, 0.6667, 0.5131], ["Si", 0.0, 0.1667, 0.5131], ["C", 0.1667, 0.6667, 0.4986], ["C", 0.3333, 0.0, 0.4986], ["C", 0.1667, 0.1667, 0.4986], ["C", 0.3333, 0.5, 0.4986], ["C", 0.5, 0.8333, 0.4986], ["C", 0.5, 0.3333, 0.4986], ["C", 0.6667, 0.6667, 0.4986], ["C", 0.8333, 0.0, 0.4986], ["C", 0.6667, 0.1667, 0.4986], ["C", 0.8333, 0.5, 0.4986], ["C", 0.0, 0.8333, 0.4986], ["C", 0.0, 0.3333, 0.4986], ["Si", 0.1667, 0.6667, 0.4553], ["Si", 0.3333, 0.0, 0.4553], ["Si", 0.1667, 0.1667, 0.4553], ["Si", 0.3333, 0.5, 0.4553], ["Si", 0.5, 0.8333, 0.4553], ["Si", 0.5, 0.3333, 0.4553], ["Si", 0.6667, 0.6667, 0.4553], ["Si", 0.8333, 0.0, 0.4553], ["Si", 0.6667, 0.1667, 0.4553], ["Si", 0.8333, 0.5, 0.4553], ["Si", 0.0, 0.8333, 0.4553], ["Si", 0.0, 0.3333, 0.4553], ["C", 1.0, 0.5, 0.441], ["C", 0.1667, 0.8333, 0.441], ["C", 0.0, 0.0, 0.441], ["C", 0.1667, 0.3333, 0.441], ["C", 0.3333, 0.6667, 0.441], ["C", 0.3333, 0.1667, 0.441], ["C", 0.5, 0.5, 0.441], ["C", 0.6667, 0.8333, 0.441], ["C", 0.5, 1.0, 0.441], ["C", 0.6667, 0.3333, 0.441], ["C", 0.8333, 0.6667, 0.441], ["C", 0.8333, 0.1667, 0.441], ["Si", 1.0, 0.5, 0.3976], ["Si", 0.1667, 0.8333, 0.3976], ["Si", 0.0, 0.0, 0.3976], ["Si", 0.1667, 0.3333, 0.3976], ["Si", 0.3333, 0.6667, 0.3976], ["Si", 0.3333, 0.1667, 0.3976], ["Si", 0.5, 0.5, 0.3976], ["Si", 0.6667, 0.8333, 0.3976], ["Si", 0.5, 1.0, 0.3976], ["Si", 0.6667, 0.3333, 0.3976], ["Si", 0.8333, 0.6667, 0.3976], ["Si", 0.8333, 0.1667, 0.3976], ["C", 0.1667, 0.6667, 0.3831], ["C", 0.3333, 0.0, 0.3831], ["C", 0.1667, 0.1667, 0.3831], ["C", 0.3333, 0.5, 0.3831], ["C", 0.5, 0.8333, 0.3831], ["C", 0.5, 0.3333, 0.3831], ["C", 0.6667, 0.6667, 0.3831], ["C", 0.8333, 0.0, 0.3831], ["C", 0.6667, 0.1667, 0.3831], ["C", 0.8333, 0.5, 0.3831], ["C", 0.0, 0.8333, 0.3831], ["C", 0.0, 0.3333, 0.3831], ["H", 0.1667, 0.6667, 0.3586], ["H", 0.3333, 0.0, 0.3586], ["H", 0.1667, 0.1667, 0.3586], ["H", 0.3333, 0.5, 0.3586], ["H", 0.5, 0.8333, 0.3586], ["H", 0.5, 0.3333, 0.3586], ["H", 0.6667, 0.6667, 0.3586], ["H", 0.8333, 0.0, 0.3586], ["H", 0.6667, 0.1667, 0.3586], ["H", 0.8333, 0.5, 0.3586], ["H", 0.0, 0.8333, 0.3586], ["H", 0.0, 0.3333, 0.3586], ["Si", 0.0014, 0.5005, 0.9999], ["Si", 0.1698, 0.8367, 0.9984], ["Si", 0.0003, 0.9972, 0.0008], ["Si", 0.166, 0.3292, 0.0013], ["Si", 0.3331, 0.663, 0.0001], ["Si", 0.3378, 0.1674, 0.9989], ["Si", 0.5, 0.4989, 0.0001], ["Si", 0.666, 0.834, 0.001], ["Si", 0.497, 0.9981, 0.0001], ["Si", 0.6663, 0.3333, 0.0007], ["Si", 0.8311, 0.6685, 0.9981], ["Si", 0.8337, 0.1663, 0.0013], ["C", 0.1674, 0.668, 0.0135], ["C", 0.3342, 0.0012, 0.0145], ["C", 0.1691, 0.1642, 0.0142], ["C", 0.3327, 0.4968, 0.0147], ["C", 0.4987, 0.8327, 0.0143], ["C", 0.5007, 0.3331, 0.0146], ["C", 0.6658, 0.6668, 0.0142], ["C", 0.834, 1.0, 0.015], ["C", 0.6658, 0.1655, 0.0142], ["C", 0.8336, 0.5016, 0.0134], ["C", 0.0, 0.8307, 0.0136], ["C", 0.0004, 0.3331, 0.015], ["Si", 0.1667, 0.6672, 0.0572], ["Si", 0.3333, 0.0003, 0.0576], ["Si", 0.1675, 0.1661, 0.0577], ["Si", 0.3333, 0.4994, 0.0579], ["Si", 0.4995, 0.8332, 0.0578], ["Si", 0.4998, 0.3331, 0.0578], ["Si", 0.6667, 0.6666, 0.0576], ["Si", 0.8335, 1.0, 0.0581], ["Si", 0.6662, 0.1664, 0.0578], ["Si", 0.8335, 0.5009, 0.0573], ["Si", 1.0, 0.8324, 0.0573], ["Si", 0.0002, 0.3335, 0.0581], ["C", 0.1667, 0.5, 0.0721], ["C", 0.3333, 0.8333, 0.0721], ["C", 0.1667, 1.0, 0.0721], ["C", 0.3333, 0.3333, 0.0721], ["C", 0.5, 0.6667, 0.0721], ["C", 0.5, 0.1667, 0.0721], ["C", 0.6667, 0.5, 0.0721], ["C", 0.8333, 0.8333, 0.0721], ["C", 0.6667, 1.0, 0.0721], ["C", 0.8333, 0.3333, 0.0721], ["C", 0.0, 0.6667, 0.0721], ["C", 0.0, 0.1667, 0.0721], ["Si", 0.1667, 0.5, 0.1155], ["Si", 0.3333, 0.8333, 0.1155], ["Si", 0.1667, 1.0, 0.1155], ["Si", 0.3333, 0.3333, 0.1155], ["Si", 0.5, 0.6667, 0.1155], ["Si", 0.5, 0.1667, 0.1155], ["Si", 0.6667, 0.5, 0.1155], ["Si", 0.8333, 0.8333, 0.1155], ["Si", 0.6667, 1.0, 0.1155], ["Si", 0.8333, 0.3333, 0.1155], ["Si", 0.0, 0.6667, 0.1155], ["Si", 0.0, 0.1667, 0.1155], ["C", 0.1667, 0.6667, 0.13], ["C", 0.3333, 0.0, 0.13], ["C", 0.1667, 0.1667, 0.13], ["C", 0.3333, 0.5, 0.13], ["C", 0.5, 0.8333, 0.13], ["C", 0.5, 0.3333, 0.13], ["C", 0.6667, 0.6667, 0.13], ["C", 0.8333, 0.0, 0.13], ["C", 0.6667, 0.1667, 0.13], ["C", 0.8333, 0.5, 0.13], ["C", 0.0, 0.8333, 0.13], ["C", 0.0, 0.3333, 0.13], ["Si", 0.1667, 0.6667, 0.1733], ["Si", 0.3333, 0.0, 0.1733], ["Si", 0.1667, 0.1667, 0.1733], ["Si", 0.3333, 0.5, 0.1733], ["Si", 0.5, 0.8333, 0.1733], ["Si", 0.5, 0.3333, 0.1733], ["Si", 0.6667, 0.6667, 0.1733], ["Si", 0.8333, 0.0, 0.1733], ["Si", 0.6667, 0.1667, 0.1733], ["Si", 0.8333, 0.5, 0.1733], ["Si", 0.0, 0.8333, 0.1733], ["Si", 0.0, 0.3333, 0.1733], ["C", 1.0, 0.5, 0.1876], ["C", 0.1667, 0.8333, 0.1876], ["C", 0.0, 0.0, 0.1876], ["C", 0.1667, 0.3333, 0.1876], ["C", 0.3333, 0.6667, 0.1876], ["C", 0.3333, 0.1667, 0.1876], ["C", 0.5, 0.5, 0.1876], ["C", 0.6667, 0.8333, 0.1876], ["C", 0.5, 1.0, 0.1876], ["C", 0.6667, 0.3333, 0.1876], ["C", 0.8333, 0.6667, 0.1876], ["C", 0.8333, 0.1667, 0.1876], ["Si", 1.0, 0.5, 0.231], ["Si", 0.1667, 0.8333, 0.231], ["Si", 0.0, 0.0, 0.231], ["Si", 0.1667, 0.3333, 0.231], ["Si", 0.3333, 0.6667, 0.231], ["Si", 0.3333, 0.1667, 0.231], ["Si", 0.5, 0.5, 0.231], ["Si", 0.6667, 0.8333, 0.231], ["Si", 0.5, 1.0, 0.231], ["Si", 0.6667, 0.3333, 0.231], ["Si", 0.8333, 0.6667, 0.231], ["Si", 0.8333, 0.1667, 0.231], ["C", 0.1667, 0.6667, 0.2455], ["C", 0.3333, 0.0, 0.2455], ["C", 0.1667, 0.1667, 0.2455], ["C", 0.3333, 0.5, 0.2455], ["C", 0.5, 0.8333, 0.2455], ["C", 0.5, 0.3333, 0.2455], ["C", 0.6667, 0.6667, 0.2455], ["C", 0.8333, 0.0, 0.2455], ["C", 0.6667, 0.1667, 0.2455], ["C", 0.8333, 0.5, 0.2455], ["C", 0.0, 0.8333, 0.2455], ["C", 0.0, 0.3333, 0.2455], ["H", 0.1667, 0.6667, 0.27], ["H", 0.3333, 0.0, 0.27], ["H", 0.1667, 0.1667, 0.27], ["H", 0.3333, 0.5, 0.27], ["H", 0.5, 0.8333, 0.27], ["H", 0.5, 0.3333, 0.27], ["H", 0.6667, 0.6667, 0.27], ["H", 0.8333, 0.0, 0.27], ["H", 0.6667, 0.1667, 0.27], ["H", 0.8333, 0.5, 0.27], ["H", 0.0, 0.8333, 0.27], ["H", 0.0, 0.3333, 0.27], ["O", 0.2058, 0.6305, 0.9064], ["Hf", 0.6816, 0.1853, 0.694], ["O", 0.3074, 0.1419, 0.8407], ["O", 0.6326, 0.562, 0.9038], ["O", 0.6119, 0.0248, 0.7253], ["O", 0.0765, 0.5488, 0.8372], ["O", 0.5034, 0.1716, 0.7872], ["Hf", 0.3157, 0.0043, 0.8132], ["O", 0.6734, 0.8587, 0.667], ["O", 0.4473, 0.9518, 0.9013], ["O", 0.5141, 0.1988, 0.7182], ["O", 0.1561, 0.8168, 0.8296], ["O", 0.4058, 0.8801, 0.7822], ["O", 0.8094, 0.9877, 0.9145], ["Hf", 0.2763, 0.4826, 0.6981], ["O", 0.9103, 0.9118, 0.8301], ["O", 0.0091, 0.6782, 0.7222], ["Hf", 0.5355, 0.3722, 0.9311], ["Hf", 0.6066, 0.1241, 0.8683], ["O", 0.6699, 0.3188, 0.8464], ["O", 0.1552, 0.3161, 0.9634], ["O", 0.9745, 0.6449, 0.8821], ["Hf", 0.7438, 0.7586, 0.9275], ["O", 0.0014, 0.0008, 0.6639], ["O", 0.9194, 0.1532, 0.7287], ["Be", 0.0332, 0.6517, 0.8148], ["O", 0.6668, 0.843, 0.9633], ["O", 0.4348, 0.653, 0.7288], ["O", 0.3428, 0.3682, 0.7207], ["O", 0.5021, 0.4899, 0.9626], ["O", 0.9845, 0.5053, 0.6662], ["O", 0.1885, 0.8606, 0.9614], ["O", 0.8257, 0.356, 0.7171], ["O", 0.4079, 0.2047, 0.9027], ["Hf", 0.9966, 0.1428, 0.9348], ["Hf", 0.4778, 0.7953, 0.8158], ["O", 0.3434, 0.4342, 0.8456], ["O", 0.6655, 0.5238, 0.7169], ["O", 0.3135, 0.6083, 0.7953], ["O", 0.0762, 0.2287, 0.8492], ["Be", 0.01, 0.7989, 0.8919], ["O", 0.0186, 0.9374, 0.7156], ["O", 0.8331, 0.1681, 0.9631], ["O", 0.7605, 0.0904, 0.8565], ["Hf", 0.7702, 0.5226, 0.8681], ["Hf", 0.8605, 0.5456, 0.6951], ["O", 0.7027, 0.835, 0.7217], ["Hf", 0.6275, 0.6495, 0.7475], ["Hf", 0.84, 0.3386, 0.9339], ["O", 0.5557, 0.7537, 0.9094], ["Hf", 0.3187, 0.999, 0.9289], ["O", 0.3371, 0.8388, 0.7248], ["O", 0.8269, 0.1518, 0.6679], ["O", 0.3326, 0.6464, 0.9632], ["O", 0.476, 0.4987, 0.6667], ["Hf", 0.2534, 0.6773, 0.7575], ["O", 0.9972, 0.4878, 0.9624], ["O", 0.0869, 0.6777, 0.7784], ["Hf", 0.7492, 0.727, 0.8139], ["O", 0.6661, 0.3324, 0.9624], ["O", 0.6944, 0.1514, 0.9119], ["O", 0.3457, 0.1886, 0.6664], ["O", 0.0118, 0.3304, 0.9159], ["Hf", 0.4806, 0.3463, 0.6956], ["O", 0.6186, 0.5131, 0.7823], ["O", 0.8563, 0.594, 0.8218], ["O", 0.0881, 0.1124, 0.898], ["O", 0.4655, 0.9746, 0.8381], ["O", 0.6303, 0.5651, 0.8465], ["O", 0.9956, 0.9989, 0.9635], ["Hf", 0.6019, 0.9476, 0.929], ["O", 0.3405, 0.4315, 0.9052], ["O", 0.3578, 0.1741, 0.9608], ["O", 0.49, 0.9933, 0.9618], ["O", 0.2347, 0.9854, 0.7676], ["O", 0.8425, 0.7635, 0.7686], ["Hf", 0.9057, 0.0276, 0.8641], ["O", 0.1556, 0.8607, 0.667], ["Hf", 0.0348, 0.823, 0.752], ["Hf", 0.4946, 0.612, 0.8721], ["O", 0.1605, 0.3443, 0.666], ["O", 0.8154, 0.3482, 0.7787], ["O", 0.6651, 0.3442, 0.6667], ["O", 0.6078, 0.7596, 0.7866], ["O", 0.3518, 0.6736, 0.6691], ["Hf", 0.5139, 0.8326, 0.7002], ["O", 0.3571, 0.6844, 0.8539], ["O", 0.141, 0.4925, 0.7303], ["O", 0.6291, 0.7932, 0.845], ["O", 0.8178, 0.6782, 0.9606], ["Hf", 0.9547, 0.3283, 0.751], ["O", 0.8802, 0.8213, 0.8916], ["O", 0.1745, 0.8895, 0.8959], ["O", 0.0725, 0.3366, 0.7867], ["Be", 0.0769, 0.9269, 0.6827], ["Hf", 0.8696, 0.9957, 0.6998], ["Hf", 0.1924, 0.722, 0.8691], ["O", 0.5153, 0.0009, 0.668], ["Hf", 0.223, 0.4952, 0.9316], ["O", 0.7285, 0.4002, 0.907], ["Hf", 0.6722, 0.373, 0.7992], ["Hf", 0.4381, 0.0351, 0.7483], ["O", 0.8367, 0.6748, 0.6652], ["Hf", 0.2627, 0.2498, 0.8711], ["Hf", 0.1671, 0.4326, 0.8242]]}, "structure_after_r2scan": {"lattice_angstrom": [[9.228, 5.328, 0.0], [-9.228, 5.328, 0.0], [0.0, 0.0, 43.594]], "sites_fractional": [["Si", 0.9978, 0.5012, 0.629], ["Si", 0.1649, 0.8379, 0.6301], ["Si", 0.0009, 0.0004, 0.6261], ["Si", 0.164, 0.3336, 0.6283], ["Si", 0.3347, 0.6678, 0.6298], ["Si", 0.3345, 0.169, 0.629], ["Si", 0.4957, 0.5012, 0.6289], ["Si", 0.6681, 0.8372, 0.6289], ["Si", 0.4994, 0.9987, 0.6296], ["Si", 0.6664, 0.3369, 0.6274], ["Si", 0.8334, 0.6692, 0.628], ["Si", 0.8346, 0.1652, 0.6291], ["C", 0.1678, 0.6695, 0.6162], ["C", 0.3347, 0.0015, 0.6151], ["C", 0.1677, 0.1686, 0.6141], ["C", 0.331, 0.5013, 0.6142], ["C", 0.4997, 0.8337, 0.6148], ["C", 0.5002, 0.3365, 0.6141], ["C", 0.6646, 0.6682, 0.6152], ["C", 0.8338, 0.001, 0.6137], ["C", 0.6669, 0.1676, 0.6154], ["C", 0.8324, 0.5015, 0.6136], ["C", 0.9995, 0.8338, 0.6131], ["C", 0.9977, 0.3335, 0.6146], ["Si", 0.1672, 0.6674, 0.5718], ["Si", 0.3336, 1.0, 0.5715], ["Si", 0.1672, 0.1672, 0.5708], ["Si", 0.3328, 0.5004, 0.571], ["Si", 0.4994, 0.8329, 0.5712], ["Si", 0.5, 0.334, 0.5709], ["Si", 0.666, 0.6668, 0.5713], ["Si", 0.8332, 0.0001, 0.5706], ["Si", 0.6667, 0.1667, 0.5713], ["Si", 0.8331, 0.5002, 0.5707], ["Si", 0.0, 0.833, 0.5705], ["Si", 0.9992, 0.3331, 0.5711], ["C", 0.1667, 0.5, 0.5565], ["C", 0.3333, 0.8333, 0.5565], ["C", 0.1667, 1.0, 0.5565], ["C", 0.3333, 0.3333, 0.5565], ["C", 0.5, 0.6667, 0.5565], ["C", 0.5, 0.1667, 0.5565], ["C", 0.6667, 0.5, 0.5565], ["C", 0.8333, 0.8333, 0.5565], ["C", 0.6667, 1.0, 0.5565], ["C", 0.8333, 0.3333, 0.5565], ["C", 0.0, 0.6667, 0.5565], ["C", 0.0, 0.1667, 0.5565], ["Si", 0.1667, 0.5, 0.5131], ["Si", 0.3333, 0.8333, 0.5131], ["Si", 0.1667, 1.0, 0.5131], ["Si", 0.3333, 0.3333, 0.5131], ["Si", 0.5, 0.6667, 0.5131], ["Si", 0.5, 0.1667, 0.5131], ["Si", 0.6667, 0.5, 0.5131], ["Si", 0.8333, 0.8333, 0.5131], ["Si", 0.6667, 1.0, 0.5131], ["Si", 0.8333, 0.3333, 0.5131], ["Si", 0.0, 0.6667, 0.5131], ["Si", 0.0, 0.1667, 0.5131], ["C", 0.1667, 0.6667, 0.4986], ["C", 0.3333, 0.0, 0.4986], ["C", 0.1667, 0.1667, 0.4986], ["C", 0.3333, 0.5, 0.4986], ["C", 0.5, 0.8333, 0.4986], ["C", 0.5, 0.3333, 0.4986], ["C", 0.6667, 0.6667, 0.4986], ["C", 0.8333, 0.0, 0.4986], ["C", 0.6667, 0.1667, 0.4986], ["C", 0.8333, 0.5, 0.4986], ["C", 0.0, 0.8333, 0.4986], ["C", 0.0, 0.3333, 0.4986], ["Si", 0.1667, 0.6667, 0.4553], ["Si", 0.3333, 0.0, 0.4553], ["Si", 0.1667, 0.1667, 0.4553], ["Si", 0.3333, 0.5, 0.4553], ["Si", 0.5, 0.8333, 0.4553], ["Si", 0.5, 0.3333, 0.4553], ["Si", 0.6667, 0.6667, 0.4553], ["Si", 0.8333, 0.0, 0.4553], ["Si", 0.6667, 0.1667, 0.4553], ["Si", 0.8333, 0.5, 0.4553], ["Si", 0.0, 0.8333, 0.4553], ["Si", 0.0, 0.3333, 0.4553], ["C", 1.0, 0.5, 0.441], ["C", 0.1667, 0.8333, 0.441], ["C", 0.0, 0.0, 0.441], ["C", 0.1667, 0.3333, 0.441], ["C", 0.3333, 0.6667, 0.441], ["C", 0.3333, 0.1667, 0.441], ["C", 0.5, 0.5, 0.441], ["C", 0.6667, 0.8333, 0.441], ["C", 0.5, 1.0, 0.441], ["C", 0.6667, 0.3333, 0.441], ["C", 0.8333, 0.6667, 0.441], ["C", 0.8333, 0.1667, 0.441], ["Si", 1.0, 0.5, 0.3976], ["Si", 0.1667, 0.8333, 0.3976], ["Si", 0.0, 0.0, 0.3976], ["Si", 0.1667, 0.3333, 0.3976], ["Si", 0.3333, 0.6667, 0.3976], ["Si", 0.3333, 0.1667, 0.3976], ["Si", 0.5, 0.5, 0.3976], ["Si", 0.6667, 0.8333, 0.3976], ["Si", 0.5, 1.0, 0.3976], ["Si", 0.6667, 0.3333, 0.3976], ["Si", 0.8333, 0.6667, 0.3976], ["Si", 0.8333, 0.1667, 0.3976], ["C", 0.1667, 0.6667, 0.3831], ["C", 0.3333, 0.0, 0.3831], ["C", 0.1667, 0.1667, 0.3831], ["C", 0.3333, 0.5, 0.3831], ["C", 0.5, 0.8333, 0.3831], ["C", 0.5, 0.3333, 0.3831], ["C", 0.6667, 0.6667, 0.3831], ["C", 0.8333, 0.0, 0.3831], ["C", 0.6667, 0.1667, 0.3831], ["C", 0.8333, 0.5, 0.3831], ["C", 0.0, 0.8333, 0.3831], ["C", 0.0, 0.3333, 0.3831], ["H", 0.1667, 0.6667, 0.3586], ["H", 0.3333, 0.0, 0.3586], ["H", 0.1667, 0.1667, 0.3586], ["H", 0.3333, 0.5, 0.3586], ["H", 0.5, 0.8333, 0.3586], ["H", 0.5, 0.3333, 0.3586], ["H", 0.6667, 0.6667, 0.3586], ["H", 0.8333, 0.0, 0.3586], ["H", 0.6667, 0.1667, 0.3586], ["H", 0.8333, 0.5, 0.3586], ["H", 0.0, 0.8333, 0.3586], ["H", 0.0, 0.3333, 0.3586], ["Si", 0.0007, 0.499, 0.9998], ["Si", 0.1695, 0.8355, 0.9982], ["Si", 0.9998, 0.9956, 0.001], ["Si", 0.1657, 0.3278, 0.0013], ["Si", 0.3327, 0.6618, 0.9997], ["Si", 0.3377, 0.166, 0.9987], ["Si", 0.5003, 0.4976, 0.9999], ["Si", 0.6663, 0.8321, 0.001], ["Si", 0.4971, 0.9965, 1.0], ["Si", 0.6664, 0.3323, 0.0005], ["Si", 0.8317, 0.6668, 0.9985], ["Si", 0.8336, 0.1647, 0.0013], ["C", 0.1673, 0.6668, 0.0132], ["C", 0.3343, 0.9999, 0.0142], ["C", 0.1688, 0.163, 0.0141], ["C", 0.3329, 0.496, 0.0145], ["C", 0.4987, 0.8311, 0.0141], ["C", 0.5008, 0.3321, 0.0144], ["C", 0.6659, 0.6654, 0.0143], ["C", 0.8337, 0.9986, 0.015], ["C", 0.6656, 0.1644, 0.0139], ["C", 0.8335, 0.5002, 0.0135], ["C", 0.0003, 0.8297, 0.0137], ["C", 0.0002, 0.3319, 0.0149], ["Si", 0.1666, 0.667, 0.0571], ["Si", 0.3333, 0.0001, 0.0575], ["Si", 0.1676, 0.1659, 0.0576], ["Si", 0.3333, 0.4992, 0.0577], ["Si", 0.4993, 0.8328, 0.0576], ["Si", 0.4998, 0.3328, 0.0577], ["Si", 0.6665, 0.6663, 0.0576], ["Si", 0.8334, 0.9998, 0.058], ["Si", 0.6661, 0.1661, 0.0577], ["Si", 0.8334, 0.5005, 0.0573], ["Si", 0.0, 0.8322, 0.0573], ["Si", 0.0001, 0.3332, 0.0579], ["C", 0.1667, 0.5, 0.0721], ["C", 0.3333, 0.8333, 0.0721], ["C", 0.1667, 1.0, 0.0721], ["C", 0.3333, 0.3333, 0.0721], ["C", 0.5, 0.6667, 0.0721], ["C", 0.5, 0.1667, 0.0721], ["C", 0.6667, 0.5, 0.0721], ["C", 0.8333, 0.8333, 0.0721], ["C", 0.6667, 1.0, 0.0721], ["C", 0.8333, 0.3333, 0.0721], ["C", 0.0, 0.6667, 0.0721], ["C", 0.0, 0.1667, 0.0721], ["Si", 0.1667, 0.5, 0.1155], ["Si", 0.3333, 0.8333, 0.1155], ["Si", 0.1667, 1.0, 0.1155], ["Si", 0.3333, 0.3333, 0.1155], ["Si", 0.5, 0.6667, 0.1155], ["Si", 0.5, 0.1667, 0.1155], ["Si", 0.6667, 0.5, 0.1155], ["Si", 0.8333, 0.8333, 0.1155], ["Si", 0.6667, 1.0, 0.1155], ["Si", 0.8333, 0.3333, 0.1155], ["Si", 0.0, 0.6667, 0.1155], ["Si", 0.0, 0.1667, 0.1155], ["C", 0.1667, 0.6667, 0.13], ["C", 0.3333, 0.0, 0.13], ["C", 0.1667, 0.1667, 0.13], ["C", 0.3333, 0.5, 0.13], ["C", 0.5, 0.8333, 0.13], ["C", 0.5, 0.3333, 0.13], ["C", 0.6667, 0.6667, 0.13], ["C", 0.8333, 0.0, 0.13], ["C", 0.6667, 0.1667, 0.13], ["C", 0.8333, 0.5, 0.13], ["C", 0.0, 0.8333, 0.13], ["C", 0.0, 0.3333, 0.13], ["Si", 0.1667, 0.6667, 0.1733], ["Si", 0.3333, 0.0, 0.1733], ["Si", 0.1667, 0.1667, 0.1733], ["Si", 0.3333, 0.5, 0.1733], ["Si", 0.5, 0.8333, 0.1733], ["Si", 0.5, 0.3333, 0.1733], ["Si", 0.6667, 0.6667, 0.1733], ["Si", 0.8333, 0.0, 0.1733], ["Si", 0.6667, 0.1667, 0.1733], ["Si", 0.8333, 0.5, 0.1733], ["Si", 0.0, 0.8333, 0.1733], ["Si", 0.0, 0.3333, 0.1733], ["C", 1.0, 0.5, 0.1876], ["C", 0.1667, 0.8333, 0.1876], ["C", 0.0, 0.0, 0.1876], ["C", 0.1667, 0.3333, 0.1876], ["C", 0.3333, 0.6667, 0.1876], ["C", 0.3333, 0.1667, 0.1876], ["C", 0.5, 0.5, 0.1876], ["C", 0.6667, 0.8333, 0.1876], ["C", 0.5, 1.0, 0.1876], ["C", 0.6667, 0.3333, 0.1876], ["C", 0.8333, 0.6667, 0.1876], ["C", 0.8333, 0.1667, 0.1876], ["Si", 1.0, 0.5, 0.231], ["Si", 0.1667, 0.8333, 0.231], ["Si", 0.0, 0.0, 0.231], ["Si", 0.1667, 0.3333, 0.231], ["Si", 0.3333, 0.6667, 0.231], ["Si", 0.3333, 0.1667, 0.231], ["Si", 0.5, 0.5, 0.231], ["Si", 0.6667, 0.8333, 0.231], ["Si", 0.5, 1.0, 0.231], ["Si", 0.6667, 0.3333, 0.231], ["Si", 0.8333, 0.6667, 0.231], ["Si", 0.8333, 0.1667, 0.231], ["C", 0.1667, 0.6667, 0.2455], ["C", 0.3333, 0.0, 0.2455], ["C", 0.1667, 0.1667, 0.2455], ["C", 0.3333, 0.5, 0.2455], ["C", 0.5, 0.8333, 0.2455], ["C", 0.5, 0.3333, 0.2455], ["C", 0.6667, 0.6667, 0.2455], ["C", 0.8333, 0.0, 0.2455], ["C", 0.6667, 0.1667, 0.2455], ["C", 0.8333, 0.5, 0.2455], ["C", 0.0, 0.8333, 0.2455], ["C", 0.0, 0.3333, 0.2455], ["H", 0.1667, 0.6667, 0.27], ["H", 0.3333, 0.0, 0.27], ["H", 0.1667, 0.1667, 0.27], ["H", 0.3333, 0.5, 0.27], ["H", 0.5, 0.8333, 0.27], ["H", 0.5, 0.3333, 0.27], ["H", 0.6667, 0.6667, 0.27], ["H", 0.8333, 0.0, 0.27], ["H", 0.6667, 0.1667, 0.27], ["H", 0.8333, 0.5, 0.27], ["H", 0.0, 0.8333, 0.27], ["H", 0.0, 0.3333, 0.27], ["O", 0.2037, 0.6133, 0.905], ["Hf", 0.6811, 0.1788, 0.6931], ["O", 0.3108, 0.1333, 0.8407], ["O", 0.6417, 0.5599, 0.9039], ["O", 0.6163, 0.018, 0.7242], ["O", 0.0813, 0.54, 0.837], ["O", 0.5077, 0.1622, 0.7869], ["Hf", 0.3222, 0.9977, 0.813], ["O", 0.6743, 0.8546, 0.6668], ["O", 0.4478, 0.9417, 0.9012], ["O", 0.5118, 0.1883, 0.7177], ["O", 0.1632, 0.8077, 0.8287], ["O", 0.4146, 0.8721, 0.7818], ["O", 0.8108, 0.9825, 0.9146], ["Hf", 0.2778, 0.4757, 0.6976], ["O", 0.915, 0.9016, 0.8304], ["O", 0.0088, 0.6704, 0.7218], ["Hf", 0.535, 0.3693, 0.9309], ["Hf", 0.6124, 0.1169, 0.8685], ["O", 0.6775, 0.3089, 0.8456], ["O", 0.1558, 0.3131, 0.9634], ["O", 0.9787, 0.6414, 0.8808], ["Hf", 0.7498, 0.7557, 0.928], ["O", 0.002, 0.9961, 0.6639], ["O", 0.9246, 0.1473, 0.7287], ["Be", 0.0391, 0.6416, 0.8144], ["O", 0.6676, 0.8386, 0.9633], ["O", 0.4383, 0.6452, 0.7283], ["O", 0.3389, 0.3571, 0.7202], ["O", 0.5026, 0.4883, 0.9624], ["O", 0.9833, 0.4995, 0.6658], ["O", 0.1874, 0.8584, 0.9611], ["O", 0.8281, 0.3476, 0.7164], ["O", 0.4118, 0.1982, 0.9025], ["Hf", 0.9968, 0.1386, 0.9348], ["Hf", 0.4832, 0.7877, 0.816], ["O", 0.3469, 0.4266, 0.8463], ["O", 0.6646, 0.5144, 0.7166], ["O", 0.3191, 0.5994, 0.7957], ["O", 0.08, 0.2179, 0.8488], ["Be", 0.0151, 0.7935, 0.8917], ["O", 0.0207, 0.9295, 0.7156], ["O", 0.8333, 0.1645, 0.9629], ["O", 0.7631, 0.079, 0.8565], ["Hf", 0.7755, 0.5124, 0.8674], ["Hf", 0.8595, 0.5377, 0.6948], ["O", 0.7065, 0.826, 0.7213], ["Hf", 0.6307, 0.6422, 0.7472], ["Hf", 0.8413, 0.334, 0.9341], ["O", 0.56, 0.7477, 0.9092], ["Hf", 0.322, 0.9946, 0.929], ["O", 0.3397, 0.8297, 0.7249], ["O", 0.8275, 0.1478, 0.6675], ["O", 0.3327, 0.6457, 0.9626], ["O", 0.4755, 0.4915, 0.6667], ["Hf", 0.2606, 0.669, 0.7579], ["O", 0.9949, 0.485, 0.9624], ["O", 0.0913, 0.6668, 0.7778], ["Hf", 0.754, 0.7172, 0.8136], ["O", 0.6672, 0.3315, 0.9621], ["O", 0.6955, 0.1436, 0.912], ["O", 0.3453, 0.1827, 0.666], ["O", 0.0139, 0.3263, 0.9161], ["Hf", 0.4788, 0.3373, 0.6955], ["O", 0.6239, 0.5049, 0.7819], ["O", 0.8609, 0.5836, 0.8209], ["O", 0.0921, 0.1083, 0.8987], ["O", 0.4713, 0.9684, 0.8379], ["O", 0.6352, 0.5548, 0.8465], ["O", 0.9944, 0.9951, 0.9636], ["Hf", 0.6023, 0.9398, 0.9293], ["O", 0.3492, 0.4227, 0.906], ["O", 0.3583, 0.1718, 0.9605], ["O", 0.49, 0.9893, 0.9616], ["O", 0.2393, 0.9748, 0.7673], ["O", 0.8465, 0.7559, 0.7682], ["Hf", 0.9095, 0.0172, 0.8645], ["O", 0.1558, 0.8559, 0.6667], ["Hf", 0.0383, 0.8141, 0.7518], ["Hf", 0.5011, 0.6054, 0.8723], ["O", 0.1603, 0.34, 0.6656], ["O", 0.8175, 0.3398, 0.7777], ["O", 0.6645, 0.3387, 0.6664], ["O", 0.6114, 0.7496, 0.7865], ["O", 0.3534, 0.6681, 0.6686], ["Hf", 0.5156, 0.8252, 0.6997], ["O", 0.3643, 0.6794, 0.8541], ["O", 0.1446, 0.4866, 0.7302], ["O", 0.6346, 0.7822, 0.8446], ["O", 0.8202, 0.674, 0.961], ["Hf", 0.9591, 0.3229, 0.7503], ["O", 0.8891, 0.8213, 0.8925], ["O", 0.1797, 0.8831, 0.8955], ["O", 0.0756, 0.331, 0.7865], ["Be", 0.0774, 0.9217, 0.6824], ["Hf", 0.8725, 0.9894, 0.7], ["Hf", 0.199, 0.7173, 0.8691], ["O", 0.5149, 0.9952, 0.6676], ["Hf", 0.2301, 0.4891, 0.9318], ["O", 0.7291, 0.3898, 0.906], ["Hf", 0.6763, 0.3639, 0.7989], ["Hf", 0.4425, 0.0264, 0.7481], ["O", 0.8373, 0.6689, 0.6652], ["Hf", 0.2662, 0.2412, 0.8713], ["Hf", 0.1699, 0.4226, 0.8242]]}, "definitions": "The barrier for holes is the channel's valence edge less the insulator's, and that for electrons is the insulator's conduction edge less the channel's. By our own rule, the glass's valence edge passes over one filled level for every 20 anions, which in oxides usually puts it 0.2 to 0.7 eV under the highest, and with nitrogen can put it further. Its conduction edge passes over up to as many empty levels that are spread over fewer than ten atoms.", "run_times": ["r²SCAN and HSE06 on the channel's crystal (8 atoms): 8 s on 16 vCPUs (Intel Xeon).", "melt, quench and vibrations of the glass with PET-MAD, 6 runs (104 atoms): 2,281 to 2,843 s each on 4 vCPUs (AMD EPYC).", "r²SCAN relaxation of the glass in the DFT code, 6 runs (104 atoms): 133 to 531 s each on 16 vCPUs (AMD EPYC).", "levels of the glass in the DFT code, once with HSE06 and twice with dielectric-dependent PBE0, 6 runs (104 atoms): 481 to 760 s each on 16 vCPUs (AMD EPYC).", "melt and quench of the insulator on the channel with PET-MAD, 10 runs (273 atoms): 1,075 to 2,692 s each on 16 vCPUs (AMD EPYC).", "r²SCAN relaxation of the stack in the DFT code, 10 runs (369 atoms): 225 to 650 s each on 16 vCPUs (AMD EPYC, Intel Xeon)."]}